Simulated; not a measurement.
{"formula": "Sc13Hf3", "space_group": "Amm2", "property": "magnetic ground state among collinear orders", "method": {"name": "r²SCAN", "program": "dft", "known_error": "On metals with no moment on V to Ni or in an f shell in our tests, it told rightly whether a magnet has a net moment or is an antiferromagnet in 4 of 7, gave moments to 7 of 18 that have no magnetic order, and made weak magnets' moments several times too large. Its competing phases and elements may have used any of our builds. Put on one zero, their energies agreed within 0.13 meV per atom in nine of ten, but about one magnetic run in fifty ended in another state."}, "notes": ["The moments are spins alone, and a site's is that within a sphere whose radius is about 0.4 of its atom's shortest bond.", "A label such as Sc1 counts that element's sites, in the structure's order.", "The values with spin–orbit coupling rest on a further run, with no atom moved and the spins started along c. All the others leave it out.", "The polarisation is averaged over about 0.1 eV.", "r²SCAN can give a metal moments that are too large, or that the real one lacks, and can choose the wrong order."], "caution": "Some of these results are doubtful; see the notes after them.", "structure": {"cell": {"a": 6.553, "b": 10.46, "c": 11.329}, "sites": [["Sc", "2a", 0, 0, -0.0008], ["Sc", "2a", 0, 0, 0.4956], ["Sc", "2b", 0.5, 0, 0], ["Sc", "4c", 0.2518, 0, 0.7461], ["Sc", "4d", 0, 0.2408, 0.1666], ["Sc", "4e", 0.5, 0.2443, 0.1635], ["Sc", "8f", 0.253, 0.2417, 0.4138], ["Hf", "2b", 0.5, 0, 0.4953], ["Hf", "4c", 0.2531, 0, 0.2487]], "relaxed_in": "r²SCAN", "starting_structure": "a calculated one from the Alexandria database"}, "values": {"magnetic_order": "ferromagnetic", "kind_of_order_is_decided_in_this_method": true, "net_moment_μB_per_formula_unit": 6.62, "magnetisation_T": 0.2, "site_moments_μB": {"Sc1": 0.32, "Sc2": 0.21, "Sc3": 0.38, "Sc4": 0.52, "Sc5": 0.28, "Sc6": 0.24, "Sc7": 0.29, "Hf1": 0.07, "Hf2": -0.08}, "spin_polarisation_at_fermi_level_percent": 6, "with_spin_orbit": {"sizes_of_spin_moments_μB": {"Sc": {"from": 0.2, "to": 0.52}}, "net_spin_moment_μB_per_formula_unit": 6.61}, "without_it_on_the_same_k_points": {"sizes_of_spin_moments_μB": {"Sc": {"from": 0.21, "to": 0.52}}, "net_spin_moment_μB_per_formula_unit": 6.68}, "list_of_orders": [{"order": "parallel spins", "energy_meV_per_magnetic_atom": 0}, {"order": "spins opposed in all of the Hf1–Sc7 pairs at 3.14 Å (0.3 μB on only 62% of the Sc and 0.2 μB on Hf)", "energy_meV_per_magnetic_atom": 7.7}, {"order": "parallel spins on Sc1, Sc4 and Hf1 (0.3 μB on only 23% of the Sc)", "energy_meV_per_magnetic_atom": 19.3}, {"order": "no moments", "energy_meV_per_magnetic_atom": 45}]}, "ground_state": {"method": "r²SCAN", "program": "dft", "energy_above_hull_meV_per_atom": 15}, "notes_on_the_results": {"notes": ["By their coarse meshes of k-points, the list's energies can be several meV off.", "This is the lowest state found from 65 collinear starts. The list's distances and energies, per magnetic atom, are from rougher runs with fewer k-points, on the structure relaxed from parallel spins. With the full k-points, and relaxed only where that promised a gain, the best other state lies 7.9 meV per magnetic atom higher. The atoms that count as magnetic here are 77% of the Sc."]}}